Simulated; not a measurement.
{"formula": "C15H20O3", "space_group": "P-1", "property": "band gap", "method": {"name": "HSE06, without phonons or spin–orbit coupling, but for the values that name the coupling", "program": "dft", "known_error": "In our tests on crystals of molecules or rare-gas atoms, HSE06's gap was 2 to 4.6 eV narrower than our G₀W₀'s and 3.8 narrower than one measured band gap, though 0.3 above one edge of absorption."}, "notes": ["HSE06's band edges were sought on its k-mesh, at points where the ground state's bands lie at or near their edges, and where its own levels pointed to a narrower gap. So a place that symmetry doesn't fix is usually taken from those bands, and is only rough.", "Coordinates of k are in the reciprocal axes of the conventional cell."], "structure": {"cell": {"a": 5.829, "b": 7.531, "c": 14.903, "alpha": 96.27, "beta": 93.87, "gamma": 111.18}, "sites": [["C", "2i", 0.0141, 0.0063, 0.3171], ["C", "2i", 0.0236, 0.4647, 0.1749], ["C", "2i", 0.0579, 0.1814, 0.7487], ["C", "2i", 0.0678, 0.7954, 0.5599], ["C", "2i", 0.052, 0.6304, 0.1207], ["C", "2i", 0.0706, 0.3467, 0.6943], ["C", "2i", 0.145, 0.9678, 0.6197], ["C", "2i", 0.1292, 0.8212, 0.1829], ["C", "2i", 0.1548, 0.5406, 0.7545], ["C", "2i", 0.1594, 0.3513, 0.4395], ["C", "2i", 0.2448, 0.1544, 0.3187], ["C", "2i", 0.3174, 0.3251, 0.3782], ["C", "2i", 0.3513, 0.2188, 0.0452], ["C", "2i", 0.3624, 0.0656, 0.0989], ["C", "2i", 0.3938, 0.115, 0.6089], ["H", "2i", 0.042, 0.672, 0.8706], ["H", "2i", 0.124, 0.3943, 0.9192], ["H", "2i", 0.1143, 0.6863, 0.3406], ["H", "2i", 0.1649, 0.6537, 0.7131], ["H", "2i", 0.192, 0.7786, 0.5114], ["H", "2i", 0.1906, 0.3478, 0.6413], ["H", "2i", 0.1909, 0.6421, 0.0735], ["H", "2i", 0.2049, 0.484, 0.2096], ["H", "2i", 0.2132, 0.4836, 0.4867], ["H", "2i", 0.1884, 0.1632, 0.9949], ["H", "2i", 0.337, 0.3369, 0.0911], ["H", "2i", 0.306, 0.1209, 0.8242], ["H", "2i", 0.3125, 0.8552, 0.2189], ["H", "2i", 0.341, 0.5739, 0.7883], ["H", "2i", 0.3748, 0.1382, 0.273], ["H", "2i", 0.378, 0.1864, 0.5499], ["H", "2i", 0.4707, 0.224, 0.6683], ["H", "2i", 0.4965, 0.4364, 0.3762], ["H", "2i", 0.5235, 0.0433, 0.5958], ["H", "2i", 0.518, 0.2716, 0.0118], ["O", "2i", 0.1429, 0.9714, 0.1272], ["O", "2i", 0.2973, 0.2308, 0.7975], ["O", "2i", 0.4519, 0.968, 0.8831]], "relaxed_in": "r²SCAN+rVV10", "starting_structure": "a measured one from the Crystallography Open Database"}, "values": {"band_gap_eV": 5.25, "gap_type": "indirect", "valence_top_at": "zone-boundary point k = (−0.5, 0.5, 0.5)", "conduction_bottom_at": "near k = (0.04, 0.33, −0.29)", "least_direct_gap_eV": 5.29, "least_direct_gap_at": "zone-boundary point k = (−0.5, 0.5, 0.5)", "band_gap_with_spin_orbit_eV": 5.25}, "ground_state": {"method": "r²SCAN+rVV10", "program": "dft", "energy_above_hull_meV_per_atom": 124, "band_gap_eV": 4.44, "magnetic_order": "none"}, "notes_on_the_results": {"notes": ["Spin–orbit coupling doesn't change the gap in r²SCAN on this structure, and so is taken not to change HSE06's.", "The remaining notes are on the crystal's structure and ground state.", "Its volume ends 9% smaller than in the measured structure from which it began. The calculation leaves out thermal and zero-point expansion."]}, "run_times": {"this_property": ["HSE06 single point with band energies (76 atoms, 12 k-points, bands at 9 k-points): 44 s on 32 vCPUs (Intel Xeon).", "r²SCAN single point, 2 runs (76 atoms): 13 s (18 k-points) and 30 s (80 k-points) on 16 vCPUs (Intel Xeon).", "r²SCAN single point with band energies, 3 runs (76 atoms, 18 k-points): from 14 s (bands at 38 k-points) to 22 s (bands at 80 k-points) on 16 vCPUs, summing to 52 s.", "r²SCAN+SOC single point with band energies (76 atoms, 18 k-points, with a search for the band edges over many further k-points): 38 s on 16 vCPUs (Intel Xeon).", "Together these used 59 vCPU-minutes.", "Of these, the runs added for a study of the band edges with spin–orbit coupling (methods run: r²SCAN, r²SCAN+SOC) used 35 vCPU-minutes.", "A calculation may also rest on runs that weren't added for it."]}}